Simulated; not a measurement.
{"formula": "Ta2Co2Al", "space_group": "P4/mbm", "property": "relaxed structure and formation energy", "method": {"name": "r²SCAN", "program": "dft", "known_error": "On magnetic metals in our tests, it missed measured formation enthalpies by 0.08 eV per atom and volumes by 2% on average. Its competing phases and elements may have used any of our builds. Put on one zero, their energies agreed within 0.13 meV per atom in nine of ten, but about one magnetic run in fifty ended in another state."}, "notes": ["A learned potential took the relaxation's first steps, and DFT finished it. No distortion of lower symmetry was looked for, except any that an order of spins or orbitals brings, so the crystal may be unstable against one.", "The values with spin–orbit coupling rest on a further run, with no atom moved and the spins started along c. All the others leave it out.", "The hull is built from a list of measured and predicted phases of these elements, in the same method. Most of those were relaxed by a learned potential and then loosely by DFT, which in a few left the potential's cell as it was.", "In our tests the cohesive energies of 22 transition metals missed by 0.4 eV per atom on average, and a compound carries its elements' errors in proportion.", "The states at the Fermi level are averaged over about 0.1 eV.", "The formation energy is relative to bcc Ta, ferromagnetic fcc Co (lower in r²SCAN than its usual form) and fcc Al.", "Our list of phases has no other structure of this formula, so none was compared.", "r²SCAN puts the magnetic metals Cr, Fe and Co too low in energy beside many of their compounds, so one that has been made can seem unstable, most of all where that element is among its competing phases. In our tests, the formation energies of CoSb, Co₂P, Zr₂Co, HfCo₂, FeGe, FeSi and Cr₃Si lay about 0.1 to 0.2 eV per atom above measured ones, but those of Pt's alloys with Cr or Fe (CrPt₃, FePt, FePt₃ and Fe₃Pt) lay about as far below.", "r²SCAN can give a metal moments that are too large, or that the real one lacks, and can choose the wrong order."], "values": {"formation_energy_eV_per_atom": -0.238, "energy_above_hull_meV_per_atom": 164, "cohesive_energy_eV_per_atom": 6.03, "band_gap_eV": 0.0, "states_at_fermi_level_per_eV_per_atom": 0.34, "unenhanced_sommerfeld_coefficient_mJ_per_K2_per_mol_of_atoms": 0.8, "density_g_per_cm3": 11.69, "volume_Å3_per_atom": 14.4, "magnetic_order": "antiferromagnetic", "kind_of_order_is_decided_in_this_method": true, "net_moment_μB_per_formula_unit": 0.0, "formation_energy_with_spin_orbit_eV_per_atom": -0.241, "band_gap_with_spin_orbit_eV": 0.0, "states_at_fermi_level_with_spin_orbit_per_eV_per_atom": 0.34, "dimensions_of_bonding": 3, "is_polar": false, "nearest_neighbours_Å": {"Ta–Co": 2.48, "Co–Al": 2.69}, "neighbours": {"Ta": "6 Co (2 at 2.48 and 4 at 2.57 Å), 4 Al at 2.97 Å and 2 Ta at 3.07 Å", "Co": "6 Ta (2 at 2.48 and 4 at 2.57 Å), 1 Co at 2.51 Å and 2 Al at 2.69 Å", "Al": "4 Co at 2.69 Å, 8 Ta at 2.97 Å and 2 Al at 3.07 Å"}, "lowest_mixture_of_other_formulas": [{"formula": "Co2TaAl", "space_group": "Fm-3m", "share_of_atoms": 0.8, "formation_energy_eV_per_atom": -0.5, "structure_is_from": "the Materials Project"}, {"formula": "Ta", "space_group": "P-42_1m", "share_of_atoms": 0.2, "formation_energy_eV_per_atom": -0.01, "lies_below_the_elements_reference": true, "structure_is_from": "the Materials Project"}], "energy_above_that_mixture_meV_per_atom": 164}, "structure": {"cell": {"a": 6.854, "c": 3.066}, "sites": [["Ta", "4g", 0.1693, 0.6693, 0], ["Co", "4h", 0.3703, 0.8703, 0.5], ["Al", "2b", 0, 0, 0.5]], "relaxed_in": "r²SCAN", "before_relaxation": {"source": "a calculated one from the Alexandria database", "space_group": "P4/mbm", "cell": {"a": 6.845, "c": 3.103}, "sites": [["Ta", "4g", 0.171, 0.671, 0], ["Co", "4h", 0.3709, 0.8709, 0.5], ["Al", "2b", 0, 0, 0.5]]}}, "run_times": {"relaxation_and_ground_state": ["The learned potential PET-OMat, first guess at the structure, which DFT may not use (10 atoms): 6 s on 4 vCPUs (AMD EPYC).", "r²SCAN single point, 8 runs: from 9 s (10 atoms, 216 k-points, light settings) to 45 s (20 atoms, 108 k-points, spin-polarised, light settings) on 4 vCPUs (Intel Xeon), summing to 3.3 min.", "r²SCAN single point, 4 runs (spin-polarised): from 5 s (20 atoms, 108 k-points, light settings) to 34 s (10 atoms, 550 k-points) on 16 vCPUs, summing to 60 s.", "r²SCAN relaxation, 2 runs (10 atoms, 252 k-points, spin-polarised): 18 s (5 steps) and 20 s (4 steps) on 16 vCPUs (Intel Xeon).", "r²SCAN single point (20 atoms, 108 k-points, spin-polarised, light settings): 2.3 min on 4 vCPUs (Intel Xeon).", "r²SCAN single point, 2 runs (20 atoms, 108 k-points, spin-polarised, light settings): 1.7 to 1.8 min each on 16 vCPUs (Intel Xeon).", "r²SCAN single point with band energies (10 atoms, 550 k-points, bands at 262 k-points, spin-polarised): 39 s on 16 vCPUs (Intel Xeon).", "r²SCAN single point with density of states (10 atoms, 250 k-points, 2,000-point k-mesh for the density of states, spin-polarised): 31 s on 16 vCPUs (Intel Xeon).", "r²SCAN+SOC single point with density of states (10 atoms, 250 k-points, 2,000-point k-mesh for the density of states): 77 s on 16 vCPUs (Intel Xeon).", "Together these used 2.4 vCPU-hours."]}}